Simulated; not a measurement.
{"formula": "ZrIn2", "space_group": "I4_1/amd", "property": "Bader charges", "method": {"name": "r²SCAN, with Bader's analysis of the density", "program": "our DFT code", "known_error": "In our tests on over 100 crystals, our DFT code's and VASP's mean charges of an element differed by 0.01 e in the median, and by about 0.3 e at most, in perchlorates, where our DFT code's match a calculation with all the electrons."}, "notes": ["Sites are numbered by element in the order of the structure's list, and are given only where an element's atoms differ by 0.05 e or more.", "A Bader charge is not an oxidation state: in a salt it's usually smaller, and in an alloy it also counts how the atoms share the space.", "Our own script averages the atoms' charges, and gives any maximum of the density on a bond between two like atoms of a non-metal or metalloid to those atoms.", "Electrons between the atoms, as in an electride, count as an atom's unless the density has a maximum there."], "values": {"mean_charges_e": {"Zr": 1.1, "In": -0.55}, "charges_of_unlike_sites_e": {"In1": -0.45, "In2": -0.64}, "mean_basin_volumes_Å3": {"Zr": 17.8, "In": 24.3}}, "structure": {"origin_choice": 2, "cell": {"a": 4.406, "c": 27.369}, "sites": [["Zr", "8e", 0, 0.25, 0.2979], ["In", "8e", 0, 0.25, 0.1246], ["In", "8e", 0, 0.25, 0.787]], "relaxed_in": "r²SCAN", "starting_structure": "a calculated one from the Materials Project"}, "ground_state": {"method": "r²SCAN", "program": "our DFT code", "energy_above_hull_meV_per_atom": 0, "magnetic_order": "none"}, "run_times": {"this_property": ["Our DFT code, r²SCAN single point with Bader charges (12 atoms, 324 k-points): 27 s on 4 vCPUs (AMD EPYC)."]}}